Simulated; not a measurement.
{"formula": "Rb3UO4", "space_group": "Cmmm", "property": "magnetic ground state among collinear orders", "method": {"name": "r²SCAN+U (U = 1 eV on uranium)", "program": "dft", "known_error": "On oxides and halides of Ce and uranium we have tested it on only two measured magnets, which are too few to give its error."}, "notes": ["The moments are spins alone, and a site's is that within a sphere whose radius is about 0.4 of its atom's shortest bond.", "A label such as O2 counts that element's sites, in the structure's order.", "The values with spin–orbit coupling rest on a further run, with no atom moved and the spins started along c. All the others leave it out. A small change in an actinide's spin doesn't show that the coupling matters little.", "The moments on uranium are the spins alone, without the orbital moment, which opposes the spin and is usually as large or larger. The real moments on uranium, and their order, may be quite different, or they may vanish.", "In our tests on UO₂, CeO₂ and CeF₃, the gap in r²SCAN+U was about 1 to 3 eV too narrow (against the measured gaps in Chen and Kaltsoyannis, J. Phys. Chem. C 126, 11426, 2022; Lukens et al., Chemical Science, 2023; and Itoh et al., Journal of Luminescence, 2009).", "With spin–orbit coupling a gap in r²SCAN+U is usually too narrow, so it needn't be nearer the real one than the gap without."], "caution": "Some of these results are doubtful; see the notes after them.", "structure": {"cell": {"a": 7.614, "b": 11.588, "c": 3.633}, "sites": [["Rb", "2a", 0, 0, 0], ["Rb", "4f", 0.25, 0.25, 0.5], ["U", "2b", 0.5, 0, 0], ["O", "4h", 0.308, 0, 0.5], ["O", "4i", 0, 0.328, 0]], "relaxed_in": "r²SCAN+U (U = 1 eV on uranium)", "starting_structure": "a guess, made by putting other elements into another crystal's structure, and relaxing or resizing it with learned potentials"}, "values": {"magnetic_order": "antiferromagnetic", "kind_of_order_is_decided_in_this_method": true, "net_moment_μB_per_formula_unit": 0.0, "site_moments_μB": {"U": [0.83, -0.83], "O2": [0.04, -0.04]}, "with_spin_orbit": {"sizes_of_spin_moments_μB": {"U": 0.77}}, "without_it_on_the_same_k_points": {"sizes_of_spin_moments_μB": {"U": 0.83}}, "list_of_orders": [{"order": "the ground state's order (spins opposed in all of the U–U pairs at 3.63 Å and none at 6.93 Å)", "energy_meV_per_magnetic_atom": -3.1}, {"order": "spins opposed in all of the U–U pairs at 3.63 Å and half at 6.93 Å", "energy_meV_per_magnetic_atom": -3.0}, {"order": "spins opposed in all of the U–U pairs at 3.63 Å and all at 6.93 Å", "energy_meV_per_magnetic_atom": -2.9}, {"order": "spins opposed in half of the U–U pairs at 3.63 Å and none at 6.93 Å", "energy_meV_per_magnetic_atom": -1.6}, {"order": "parallel spins", "energy_meV_per_magnetic_atom": 0}]}, "ground_state": {"method": "r²SCAN+U", "program": "dft", "energy_above_hull_meV_per_atom": 0}, "notes_on_the_results": {"notes": ["By their coarse meshes of k-points, the list's energies can be several meV off.", "Spins are opposed in all of the U–U pairs at 3.63 Å. The spins form alternating (001) layers, 3.6 Å apart.", "This is the lowest state found from nine collinear starts. The list's distances and energies, per U, are from rougher runs with fewer k-points, on the structure relaxed from parallel spins. With the full k-points, and relaxed only where that promised a gain, this state lies 3.0 meV per U below parallel spins. Relaxing this order promised next to no gain, so its structure is the one to which the parallel start relaxed. The list leaves out further states, from −1.5 up.", "The electrons with a U may settle in several states, and this is the lowest that a search found in this cell."]}}